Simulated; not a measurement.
{"formula": "Mg3Ni6Si2", "space_group": "Im-3m", "property": "electric field gradients and quadrupole couplings", "method": {"name": "r²SCAN", "program": "our DFT code", "known_error": "In our tests on 74 crystals, 83 quadrupole couplings of various elements lay typically 10% from the measured ones, and within 25% four times in five, though small ones can be far off."}, "notes": ["The gradients are for atoms at rest. Vzz is the tensor's principal value of largest size. A coupling is the size of eQVzz/h, for the isotope's tabulated quadrupole moment Q (Stone, IAEA, INDC(NDS)-0833, 2021).", "The gradient at Ni is less sure than the known error says. In our repeats of gradients over 0.3 × 10²¹ V/m² that passed our other checks, our DFT code's and VASP's sizes differed by over a quarter at 17 of 48 sites of Ni and 12 of 44 of Ir, against 4% of all others."], "caution": "Some of these results are doubtful; see the notes after them.", "values": {"sites": {"Mg": {"Vzz_1e21_V_per_m2": 1.29, "asymmetry": 0.0, "Vzz_axis": "along ⟨100⟩", "isotope": "25Mg", "quadrupole_coupling_size_MHz": 6.19, "highest_NQR_line_MHz": 1.86}, "Ni": {"Vzz_1e21_V_per_m2": -3.41, "asymmetry": 0.22, "isotope": "61Ni", "quadrupole_coupling_size_MHz": 13.4, "highest_NQR_line_MHz": 6.73}, "Si": {"Vzz_1e21_V_per_m2": 6.66, "asymmetry": 0.0}}}, "structure": {"cell": {"a": 8.37}, "sites": [["Mg", "12e", 0.2936, 0, 0], ["Ni", "24h", 0, 0.3261, 0.3261], ["Si", "8c", 0.25, 0.25, 0.25]], "relaxed_in": "r²SCAN", "starting_structure": "a calculated one from the Alexandria database"}, "ground_state": {"method": "r²SCAN", "program": "our DFT code", "energy_above_hull_meV_per_atom": 63, "magnetic_order": "none"}, "notes_on_the_results": {"notes": ["Among the atoms of Mg, Vzz lies along 3 different directions.", "At Ni and Si, a coarser mesh of k-points may change the gradient by up to a quarter, or by 0.04 × 10²¹ V/m² where it is small."]}, "run_times": {"this_property": ["Our DFT code, r²SCAN single point with electric field gradients (22 atoms, 9×9×9 k-mesh): 14 s on 16 vCPUs (Intel Xeon).", "Our DFT code, r²SCAN single point with electric field gradients (22 atoms, 7×7×7 k-mesh): 42 s on 4 vCPUs (Intel Xeon).", "Together these used 6.5 vCPU-minutes."]}}